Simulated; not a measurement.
{"formula": "SrPd6Ge4", "space_group": "P-6m2", "property": "orbital make-up of the electronic states", "method": {"name": "r²SCAN, with Löwdin's projections of the states", "program": "our DFT code", "known_error": "In our tests on 61 crystals, our DFT code and VASP agreed within 0.05 eV on a centre and 1 point on a share nine times in ten, but another choice of orbitals often changes a share by 10 to 60% of itself, and typically moves a centre by 0.1 eV, or by 0.3 for an early metal's d and 0.7 for a metal's p."}, "notes": ["Our DFT code projects the states on free atoms' orbitals, made orthogonal by Löwdin's method, and our own script averages over energy, so counts and shares are approximate.", "A shell's centre is the mean energy of the middle 80% of its filled states, over all its element's atoms, and its marks are the means around their 10% and 90% points. Its count includes its share of the bonds, so a formally empty shell has one too.", "Energies are from the Fermi level, and states are counted down to −12 eV, or −17 for Ge 4s and Ge 4p. A shell may have gaps between its marks, so its centre is a mean and needn't be a level. Weight in a distant band can pull a mark far out, and the centre too.", "Densities of states are of both spins, and are converged to about 5%, except beside narrow peaks and in dips. Those at the Fermi level are averaged over about 0.1 eV, so beside a steep edge they take in its tail.", "The rest of the states lies in shells that aren't named, such as most elements' outer s, or in no orbital, as between the atoms. Most metals' empty p shells aren't projected on, so their neighbours' counts and shares take in part of that weight.", "The empty d shell of Sr is projected on for the shares, and not for the counts.", "The d shell of Sr is wide enough to take in part of the neighbours' states, so its weight at the Fermi level can be too high."], "structure": {"cell": {"a": 7.292, "c": 4.012}, "sites": [["Sr", "1a", 0, 0, 0], ["Pd", "3j", 0.5353, 0.4647, 0], ["Pd", "3k", 0.2023, 0.7977, 0.5], ["Ge", "1c", "1/3", "2/3", 0], ["Ge", "3k", 0.8046, 0.1954, 0.5]], "relaxed_in": "r²SCAN", "starting_structure": "a calculated one from the Alexandria database"}, "values": {"filled_shells": {"Pd 4d": {"electrons_per_atom": 9.3, "centre_eV": -3.66, "lower_mark_eV": -5.5, "upper_mark_eV": -2.1}, "Ge 4s": {"electrons_per_atom": 1.5, "centre_eV": -9.15, "lower_mark_eV": -11.1, "upper_mark_eV": -2.5}, "Ge 4p": {"electrons_per_atom": 2.8, "centre_eV": -3.91, "lower_mark_eV": -6.4, "upper_mark_eV": -0.7}}, "states_at_the_fermi_level_per_eV_per_atom": 0.33, "mean_states_per_eV_per_atom_in_ranges_from_the_fermi_level": {"−1.5 to 0 eV": 0.34, "−0.3 to 0 eV": 0.28, "0 to 0.3 eV": 0.42, "0 to 1.5 eV": 0.38}, "shares_at_the_fermi_level_percent": {"Ge 4p": 41, "Pd 4d": 35, "Sr 4d": 10, "Ge 4s": 4, "the rest": 9}, "states_at_the_fermi_level_per_eV_per_atom_of_its_element": {"Sr 4d": 0.36, "Pd 4d": 0.22, "Ge 4s": 0.037, "Ge 4p": 0.37}}, "ground_state": {"method": "r²SCAN", "program": "our DFT code", "energy_above_hull_meV_per_atom": 0, "magnetic_order": "none"}, "notes_on_the_results": {"notes": ["Within 1.5 eV of the Fermi level the density of states, per eV and atom and averaged over about 0.1 eV, is highest (0.53) at +0.35 eV. It stays above half of that from −0.13 to +0.97 eV. Within 1.5 eV of the Fermi level it is lowest (0.25) at +1.05 eV."]}, "run_times": {"this_property": ["Our DFT code, r²SCAN single point with density of states, 2 runs (11 atoms, 324 k-points, 1,936-point k-mesh for the density of states): 32 to 41 s each on 16 vCPUs (AMD EPYC).", "Of these, the runs added for the analysis of the shells (methods run: r²SCAN) used 11 vCPU-minutes.", "Of these, the runs added for the analysis of the Fermi level (methods run: r²SCAN) used 8.5 vCPU-minutes.", "A calculation may also rest on runs that weren't added for it."]}}